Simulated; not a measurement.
{"formula": "LaY3Mo4O14", "space_group": "P-1", "property": "effective masses", "method": {"name": "r²SCAN+U without spin–orbit coupling or phonons, as the bare bands' conductivity masses, averaged over each edge's carriers at 300 K", "program": "The DFT code and BoltzTraP2 26.3.1", "known_error": "We have no test on magnets, whose masses depend strongly on the functional and the U."}, "notes": ["A carrier's mass is the harmonic mean over directions.", "The distance to the next band is the least at one k-point, among the states within 0.1 eV of the edge.", "A density-of-states mass is that of one band with both spins which would hold as many carriers.", "The moments are held in their order, which a real crystal may have lost at 300 K. Another order, even of nearly the same energy, can halve or double a heavy mass.", "These masses can depend strongly on the U, and with the same U two codes differed by a quarter in one of our tests. Real carriers in such a crystal may hop as small polarons, which are left out.", "Coordinates of k are in the reciprocal axes of the conventional cell.", "The remaining notes are on the crystal's structure and ground state.", "The gap in r²SCAN+U may be too narrow, but a U on Mo or W can also open a gap in a crystal that is really a metal.", "r²SCAN+U can choose the wrong magnetic order, or give one to a crystal that really has none.", "With a U, an order of the d orbitals can distort a crystal far more than it really does."], "structure": {"cell": {"a": 7.306, "b": 7.318, "c": 7.346, "alpha": 60.28, "beta": 60.43, "gamma": 60.16}, "sites": [["La", "1a", 0, 0, 0], ["Y", "1b", 0, 0, 0.5], ["Y", "1f", 0.5, 0, 0.5], ["Y", "1g", 0, 0.5, 0.5], ["Mo", "1c", 0, 0.5, 0], ["Mo", "1d", 0.5, 0, 0], ["Mo", "1e", 0.5, 0.5, 0], ["Mo", "1h", 0.5, 0.5, 0.5], ["O", "2i", 0.1306, 0.1297, 0.611], ["O", "2i", 0.1591, 0.1706, 0.0891], ["O", "2i", 0.1662, 0.5694, 0.1029], ["O", "2i", 0.1668, 0.5897, 0.6592], ["O", "2i", 0.4082, 0.8414, 0.3282], ["O", "2i", 0.4191, 0.8317, 0.9139], ["O", "2i", 0.4253, 0.3999, 0.3411]], "relaxed_in": "r²SCAN+U (U = 2.7 eV on Mo)", "starting_structure": "a guess, made by putting other elements into another crystal's structure, and relaxing or resizing it with learned potentials"}, "values": {"electron_mass_mₑ": 1.7, "electron_masses_by_direction_mₑ": {"at 7° from [110]": 0.88, "at 25° from [1−1−1]": 2.2, "at 12° from [01−1]": 4.8}, "electron_density_of_states_mass_mₑ": 1.3, "effective_density_of_conduction_states_at_300_K_per_cm3": 3.7e+19, "conduction_bottom_at": "Γ", "distance_to_the_next_conduction_band_of_its_spin_eV": 0.48, "distance_to_the_conduction_bottom_of_the_other_spin_eV": 1.26, "hole_mass_mₑ": 2.3, "hole_masses_by_direction_mₑ": {"at 8° from the normal to the ac plane": 1.4, "at 13° from the normal to the ab plane": 2.2, "at 6° from a": 7.5}, "hole_density_of_states_mass_mₑ": 2.5, "effective_density_of_valence_states_at_300_K_per_cm3": 1e+20, "valence_top_at": "near k = (0.2, −0.39, 0.06)", "distance_to_the_next_valence_band_of_its_spin_eV": 0.14, "distance_to_the_valence_top_of_the_other_spin_eV": 2.04}, "ground_state": {"method": "r²SCAN+U", "program": "dft", "energy_above_hull_meV_per_atom": 2, "magnetic_order": "ferromagnetic"}, "notes_on_the_results": {"notes": ["The remaining notes are on the crystal's structure and ground state.", "The crystal's relaxation began in space group R-3m with 22 atoms in the primitive cell, and didn't keep that symmetry.", "The gap depends on the magnetic order: on the k-points of the final runs in r²SCAN+U, an order with opposed spins at +9.6 meV per Mo has a gap about 0.4 eV wider than the given order's."]}, "run_times": {"this_property": ["r²SCAN+U single point with band energies, 6 runs (22 atoms, 144 k-points, spin-polarised): from 24 s (bands at 1 k-point) to 71 s (bands at 304 k-points) on 16 vCPUs (AMD EPYC), summing to 5.4 min.", "BoltzTraP2, band interpolation and Boltzmann transport (22 atoms, 5 bands, 644 irreducible k-points): 7 s on 4 vCPUs (AMD EPYC).", "Together these used 87 vCPU-minutes."]}}